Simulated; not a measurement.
{"material": "amorphous Ta₁O₂.₁₄N₀.₂₄ on GaN", "family": "amorphous insulators on GaN and silicon carbide", "design": {"channel": "GaN", "host": "Ta", "guest": null, "share": 0.5, "nitrogen": 0.1}, "what": "band alignment of amorphous Ta₁O₂.₁₄N₀.₂₄ on GaN(0001)", "method": "The line-up is the mean of 10 stacks in r²SCAN, and the insulator's edges are the median of 6 vibrating cells in dielectric-dependent PBE0. All were quenched with the learned potential PET-MAD. The channel's edges are HSE06's, with spin–orbit coupling. The code is our DFT code, but for the channel's lattice and spin–orbit shift and the permittivity, which are VASP's. The interfaces are abrupt, with no interlayer. A stack has a gap if r²SCAN gives it over 0.3 eV at its one k-point. The others are averaged in, and the barriers are unsound if they are the majority. The optical permittivity is from r²SCAN in VASP.", "check_against_measurements": {"summary": "Barriers for holes were compared with 18 photoemission values from three groups, mostly of simple oxides on GaN. A change of insulator within one group's values was 0.63 eV off, against 1.03 eV for predicting no change, but among the metal oxides alone it was hardly better than predicting no change. Barriers for electrons failed the same check (1.6 eV off, no better than no change), and oxynitrides, the interface's own dipole and the other properties are unchecked.", "properties": {"barrier for holes": {"bar": "missed, with an error in a change of 0.63 eV, where 0.5 was allowed and predicting no change gives 1.03", "least_change_taken_as_resolved": "0.65 eV"}}, "failed": {"barrier for electrons": "an error in a change of 1.63 eV, against a bar of 0.50 and 1.60 for predicting no change"}}, "known_limit": "Against 12 measured cases on GaN and SiC, ten of this method's conduction edges were within about 0.8 eV, as often high as low. MgO's was about 3 eV too low, and that of an oxide of Al and Ti 1.5 eV too high. So a change in the barrier for electrons between insulators was no better than predicting none.", "caveats": ["By our own rule, a cell is partly crystallised if its cations' strongest Bragg peak is over half a perfect crystal's. Glassy ones have 0.15 to 0.4 of it, and some lie between.", "The hybrid's gaps of these glasses can miss those of real films by about 2 eV either way. Silica's is 9.9 eV against a measured 8.9 (Afanas'ev and Stesmans, 2000), and MgO's barriers on GaN are 2.3 eV for holes and 0.1 for electrons, against a measured 1.2 and 2.8 (Supardan and colleagues, 2019)."], "against_photoemission": "This very pair wasn't compared. In the check's Ta₂O₅ on GaN, the insulator's conduction edge over the channel's valence edge is 0.78 eV above one group's measured value, and the barrier for holes is 0.44 eV above one group's measured value. Nitrogen moves the valence edge, and this design may miss by another amount.", "percent_of_stacks_with_a_gap": 100.0, "channel_gap_ev": 3.154, "values": {"electron_barrier_ev": 1.09, "hole_barrier_ev": 0.538, "insulator_gap_ev": 4.782, "density_g_cm3": 7.272, "optical_permittivity": 4.329}, "standard_errors_of_sampling": {"electron_barrier_ev": 0.09, "hole_barrier_ev": 0.116, "insulator_gap_ev": 0.091, "density_g_cm3": 0.101, "optical_permittivity": 0.048}, "partly_crystallised_but_counted_with_the_rest": {"stacks": "0 of 10", "cells_of_the_glass": "0 of 6"}, "definitions": "The barrier for holes is the channel's valence edge less the insulator's, and that for electrons is the insulator's conduction edge less the channel's. By our own rule, the glass's valence edge passes over one filled level for every 20 anions, which in oxides usually puts it 0.2 to 0.7 eV under the highest, and with nitrogen can put it further. Its conduction edge passes over up to as many empty levels that are spread over fewer than ten atoms.", "run_times": ["r²SCAN and HSE06 on the channel's crystal in our DFT code (4 atoms): 11 s on 16 vCPUs (Intel Xeon).", "melt, quench and vibrations of the glass with PET-MAD, 6 runs (98 atoms): 808 to 2,066 s each on 4 vCPUs (AMD EPYC, Intel Xeon).", "r²SCAN relaxation of the glass in our DFT code, 6 runs (98 atoms): 106 to 384 s each on 16 vCPUs (AMD EPYC).", "levels of the glass in our DFT code, once with HSE06 and twice with dielectric-dependent PBE0, 6 runs (98 atoms): 179 to 394 s each on 16 vCPUs (AMD EPYC).", "melt and quench of the insulator on the channel with PET-MAD, 10 runs (278 atoms): 746 to 6,553 s each on 16 vCPUs (AMD EPYC, Intel Xeon).", "r²SCAN relaxation of the stack in our DFT code, 10 runs (368 atoms): 417 to 1,246 s each on 16 vCPUs (AMD EPYC, Intel Xeon)."]}